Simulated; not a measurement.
{"formula": "CrRu2Ir5", "space_group": "Fmm2", "property": "Bader charges", "method": {"name": "r²SCAN, with Bader's analysis of the density", "program": "our DFT code", "known_error": "In our tests on over 100 crystals, our DFT code's and VASP's mean charges of an element differed by 0.01 e in the median, and by about 0.3 e at most, in perchlorates, where our DFT code's match a calculation with all the electrons."}, "notes": ["Sites are numbered by element in the order of the structure's list, and are given only where an element's atoms differ by 0.05 e or more.", "A Bader charge is not an oxidation state: in a salt it's usually smaller, and in an alloy it also counts how the atoms share the space.", "Our own script averages the atoms' charges, and gives any maximum of the density on a bond between two like atoms of a non-metal or metalloid to those atoms.", "Electrons between the atoms, as in an electride, count as an atom's unless the density has a maximum there.", "The values leave out spin–orbit coupling.", "The remaining notes are on the crystal's structure and ground state.", "r²SCAN puts the magnetic metals Cr, Fe and Co too low in energy beside many of their compounds, so one that has been made can seem unstable, most of all where that element is among its competing phases.", "r²SCAN can give a metal moments that are too large, or that the real one lacks, and can choose the wrong order."], "structure": {"cell": {"a": 5.43, "b": 8.661, "c": 9.416}, "sites": [["Cr", "4a", 0, 0, 0], ["Ru", "8c", 0, 0.2503, 0.1666], ["Ir", "4a", 0, 0, 0.5014], ["Ir", "8b", 0.25, 0.25, 0.4174], ["Ir", "8d", 0.2491, 0, 0.7483]], "relaxed_in": "r²SCAN", "starting_structure": "a calculated one from the Alexandria database"}, "values": {"mean_charges_e": {"Cr": 1.1, "Ru": 0.23, "Ir": -0.31}, "charges_of_unlike_sites_e": {"Ir1": -0.24, "Ir2": -0.34, "Ir3": -0.31}, "mean_basin_volumes_Å3": {"Cr": 8.9, "Ru": 12.9, "Ir": 15.2}}, "ground_state": {"method": "r²SCAN", "program": "our DFT code", "energy_above_hull_meV_per_atom": 33, "magnetic_order": "antiferromagnetic"}, "run_times": {"this_property": ["Our DFT code, r²SCAN single point with Bader charges (16 atoms, 480 k-points, spin-polarised): 56 s on 16 vCPUs (AMD EPYC)."]}}